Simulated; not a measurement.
{"material": "amorphous Y₅₇Zr₄₃ oxide", "family": "amorphous high-κ oxides", "design": {"base": "Zr", "second": "Y", "second_percent": 57, "third": null, "third_percent": 0, "fourth": null, "fourth_percent": 0, "nitrogen": 0}, "nominal_atomic_percent": {"O": 63.17, "Y": 20.99, "Zr": 15.84}, "method": "The learned potential PET-MAD-S 1.6 cooled 6 melts of about 101 atoms (starting temperature 4100 to 4500 K) at 91 to 280 K/ps, with its pressure corrected to DFT's, to 45% of their starting temperature, and then to 300 K in a few ps. r²SCAN+rVV10 then relaxed each glass's atoms and volume at 0 K. Springs kept the hot anions from pairing. So fast a quench leaves more disorder than a real glass has, and the composition may really crystallise or unmix. VASP then calculated the cells in r²SCAN+rVV10 at one k-point, without spin. A cell counts as relaxed if no force is over 0.15 eV/Å. A learned potential proposes how the ions follow a strain or a field, and directions in which it slides are pinned. That can leave one cell's modulus a fifth too high. The moduli are Voigt's averages, an upper bound. Neighbours are counted within 1.32 times the cation's usual distance to its three nearest anions, and their means are over the cations. The mean bond length averages each kind of bond's median. The formation energy is from the elements' crystals and molecules, whose runs had their own cutoff and k-meshes, with no correction. The electrons' responses are plain r²SCAN's. The spectrum is of independent electrons on a finer mesh, with the empty bands raised by HSE06's shift. Tauc's line is fitted where α is 30,000 to 200,000 per cm, and no gap is given where it ends well below the cells' lowest transitions. The index is at 633 nm, from ε∞ in a finite field, with that spectrum's dispersion.", "check_against_measurements": {"summary": "Against measurements on dense films and bulk glasses of oxides and oxynitrides, this method's mean error, and its root-mean-square error in a change, were: density 1% low and 5% (45 cases); Young's modulus 18% low and 21% (29 cases); index 1% high and 3% (34 cases); dielectric constant κ 3% low and 37% (76 cases); Tauc gap 13% low and 23% (31 cases, and 1 with no value). Over amorphous materials of all sorts, they were 1% high and 2% for 50 bond lengths, and 1% high and 13% for 53 coordination numbers. No formation energy or thermal conductivity was compared.", "properties": {"density": {"bar": "met", "least_change_taken_as_resolved": "12%"}, "Young's modulus": {"bar": "missed, with an error in a change of 21% (23% among films), against a bar of 11% and 64% for predicting no change", "least_change_taken_as_resolved": "26%"}, "refractive index": {"bar": "missed, with an error in a change of 4.1% among films, against a bar of 3.5% and 19% for predicting no change", "least_change_taken_as_resolved": "7%"}, "dielectric constant κ": {"bar": "missed, with an error in a change of 37% (45% among films), against a bar of 15% and 90% for predicting no change", "least_change_taken_as_resolved": "57%"}, "Tauc gap": {"bar": "missed, with an error in a change of 23%, against a bar of 9% and 39% for predicting no change", "least_change_taken_as_resolved": "26%"}, "mean bond length": {"bar": "missed, with an error in a change of 2.7% among films, against a bar of 2% and 22% for predicting no change", "least_change_taken_as_resolved": "4%"}, "mean coordination number": {"bar": "missed, with an error in a change of 13% (15% among films), against a bar of 10% and 69% for predicting no change", "least_change_taken_as_resolved": "17%"}}}, "known_limit": "In the comparison with measurements, five of nine films with much La or Zr had a calculated κ of 1.6 to 1.8 times the measured one, though two of LaLuO₃ had a third too little. So a rise in κ that comes from adding either may not be real.", "density_g_per_cm3": {"mean": 5.292, "standard_error": 0.021, "cells": 6}, "youngs_modulus_gpa": {"mean": 129.194, "standard_error": 5.58, "cells": 6}, "refractive_index": {"mean": 2.068, "standard_error": 0.006, "cells": 4}, "static_dielectric_constant": {"mean": 21.972, "standard_error": 0.354, "cells": 4}, "tauc_gap_ev": {"mean": 5.306, "standard_error": 0.033, "cells": 4}, "mean_coordination": {"mean": 6.384, "standard_error": 0.014, "cells": 6}, "mean_bond_length_angstrom": {"mean": 2.224, "standard_error": 0.004, "cells": 6}, "formation_energy_ev_per_atom": {"mean": -3.778, "standard_error": 0.005, "cells": 6}, "reuss_lower_bound_on_youngs_modulus_gpa": 122.288, "neighbours": {"O": {"Y": {"number": 2.19, "median_distance_angstrom": 2.304}, "Zr": {"number": 1.534, "median_distance_angstrom": 2.109}}, "Y": {"O": {"number": 6.57, "median_distance_angstrom": 2.304}}, "Zr": {"O": {"number": 6.135, "median_distance_angstrom": 2.109}}}, "spectrum": {"note": "Near and below the gap it includes the defect states that so fast a quench leaves.", "photon_energy_ev": [4.3, 4.8, 5.3, 5.8, 6.3, 6.8, 7.3, 7.8, 8.3], "epsilon_2": [0.0, 0.003, 0.025, 0.422, 1.587, 3.106, 4.362, 4.907, 5.13]}, "notes_on_the_results": {"remarks": ["1 of the 6 melts showed Bragg peaks at first, and ended amorphous only when cooled again, faster.", "HSE06's highest filled and lowest empty levels at Γ, which may be a defect's, lie 5.27, 5.14, 4.80, 5.24 eV apart in the cells. It puts the six levels on each side of the gap 1.10 eV further apart, on average, than r²SCAN does.", "Tauc's line is fitted to the cells' mean r²SCAN spectrum of independent electrons, raised by that much, where α is 30,000 to 200,000 cm⁻¹. α first reaches 10,000 cm⁻¹ at 5.50 eV and 100,000 cm⁻¹ at 6.05 eV.", "The cells' own indices are 2.066, 2.079, 2.076, 2.053, and those cells' mean density is 5.281 g/cm³."]}, "run_times": ["melt and quench on the learned potential PET-MAD-S 1.6 (with VASP's single points, to correct its pressure), 6 runs (98 to 103 atoms): 5,870 to 11,042 s each on 4 vCPUs (AMD EPYC).", "r²SCAN+rVV10 relaxation in VASP, 6 runs (98 to 103 atoms): 220 to 896 s each on 16 vCPUs (AMD EPYC, Intel Xeon).", "r²SCAN response to a field in VASP, 4 runs (98 to 103 atoms): 2,141 to 2,856 s each on 16 vCPUs (AMD EPYC).", "r²SCAN+rVV10 force constants in VASP, 4 runs (98 to 103 atoms): 301 to 606 s each on 16 vCPUs (AMD EPYC).", "r²SCAN+rVV10 elastic constants in VASP, 6 runs (98 to 103 atoms): 696 to 1,321 s each on 16 vCPUs (AMD EPYC, Intel Xeon).", "HSE06 levels in VASP, 4 runs (98 to 103 atoms): 183 to 528 s each on 16 vCPUs (AMD EPYC, Intel Xeon).", "r²SCAN optical spectrum in VASP, 4 runs (98 to 103 atoms): 965 to 1,208 s each on 16 vCPUs (AMD EPYC, Intel Xeon)."]}